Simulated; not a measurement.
{"formula": "V4Mo2O13", "space_group": "P1", "property": "piezoelectric response", "method": {"name": "r²SCAN+U (U = 1 eV on V and 2.7 eV on Mo), from the Berry phases and stresses of strained cells, the Born charges and the vibrations at Γ, at 0 K, with those charges from Berry phases, and with the electronic permittivity in HSE06, in its magnetic order", "program": "dft", "known_error": "In our tests of r²SCAN on three crystals like wurtzite, d₃₃ was 2 to 20% from the measured one, and a soft crystal's coefficients, or those whose electrons' and atoms' parts largely cancel, can be much further off; none of those tests was on a magnet."}, "notes": ["Perturbation theory here doesn't take r²SCAN with spin, so the electronic permittivity, on which k² and g rest in part, is HSE06's. In our tests HSE06's electronic permittivity was 5% below the measured one in MnO, and 7 to 25% below PBEsol+U's in four oxides.", "The coefficients are the independent ones of one domain, in Voigt's notation, with x along a and y in the plane of a and b. e is for a held strain, and d for a free crystal. Both change sign in the inverted crystal.", "The remaining notes are on the crystal's structure and ground state.", "In our tests on oxides, the gap in r²SCAN with a U missed measured ones by 0.5 eV on average, and was about as often too wide as too narrow.", "r²SCAN+U can choose the wrong magnetic order, or give one to a crystal that really has none."], "caution": "The crystal's structure or ground state is in some doubt; see the notes after the results.", "values": {"largest_longitudinal_e_C_per_m2": 0.83, "largest_longitudinal_d_pC_per_N": 8.3, "largest_shear_d_pC_per_N": 11.3, "size_of_hydrostatic_d_pC_per_N": 3.7, "largest_longitudinal_g_mV_m_per_N": 77.7, "largest_thickness_coupling_k2_percent": 5.0, "largest_shear_thickness_coupling_k2_percent": 4.8, "largest_clamped_film_e31f_C_per_m2": 0.48, "largest_harvesting_figure_GPa": 2.2, "e_C_per_m2": {"e11": 0.11, "e12": 0.1, "e13": 0.14, "e14": -0.03, "e15": 0.16, "e16": -0.03, "e21": -0.04, "e22": -0.17, "e23": 0.04, "e24": 0.04, "e25": 0.0, "e26": -0.14, "e31": 0.02, "e32": -0.14, "e33": 0.61, "e34": -0.25, "e35": 0.3, "e36": -0.19}, "d_pC_per_N": {"d11": 0.6, "d12": 0.7, "d13": 1.0, "d14": -0.6, "d15": 4.2, "d16": -1.1, "d21": 0.3, "d22": -1.4, "d23": 0.4, "d24": 0.4, "d25": 0.3, "d26": -1.8, "d31": 0.2, "d32": -2.1, "d33": 4.8, "d34": -5.9, "d35": 8.4, "d36": -3.1}}, "structure": {"cell": {"a": 5.064, "b": 5.226, "c": 9.137, "alpha": 99.43, "beta": 89.63, "gamma": 98.81}, "sites": [["V", "1a", 0, 0, 0], ["V", "1a", 0.1394, 0.7737, 0.6768], ["V", "1a", 0.5086, 0.2395, 0.2517], ["V", "1a", 0.7331, 0.1103, 0.6195], ["Mo", "1a", 0.0408, 0.718, 0.3205], ["Mo", "1a", 0.4609, 0.5124, 0.9103], ["O", "1a", 0.0115, 0.912, 0.5005], ["O", "1a", 0.2089, 0.4558, 0.3297], ["O", "1a", 0.2061, 0.9255, 0.1949], ["O", "1a", 0.2867, 0.321, 0.0391], ["O", "1a", 0.2827, 0.778, 0.8833], ["O", "1a", 0.4775, 0.3031, 0.7445], ["O", "1a", 0.4722, 0.8203, 0.6048], ["O", "1a", 0.602, 0.1795, 0.4139], ["O", "1a", 0.7123, 0.597, 0.2584], ["O", "1a", 0.7369, 0.122, 0.1122], ["O", "1a", 0.7894, 0.6347, 0.9693], ["O", "1a", 0.9353, 0.0217, 0.7832], ["O", "1a", 0.9712, 0.4698, 0.6383]], "relaxed_in": "r²SCAN+U (U = 1 eV on V and 2.7 eV on Mo)", "starting_structure": "a calculated one from the Open Quantum Materials Database"}, "ground_state": {"method": "r²SCAN+U", "program": "dft", "energy_above_hull_meV_per_atom": 101, "magnetic_order": "ferromagnetic", "kind_of_order_is_decided_in_this_method": false}, "notes_on_the_results": {"notes": ["Elastic constants, with the atoms free and no field: C₁₁ = 144, C₁₂ = 45.7, C₁₃ = 38.5, C₂₂ = 113, C₂₃ = 29.6, C₃₃ = 159, C₄₄ = 45.0, C₅₅ = 44.0 and C₆₆ = 65.3 GPa, among others.", "The longitudinal e is largest in size along (x, y, z) = (0.39, −0.20, 0.90), at +0.83 C/m². Of that, −0.09 comes from the electrons with the atoms held, and +0.92 from the atoms' shifts.", "A plate's most nearly longitudinal thickness vibration has a coupling k² of up to 5.0%, with the plate's normal along (x, y, z) = (0.51, −0.23, 0.83). Along it, the static permittivity with the cell held is 11.2, and the stiffness against stretching is 122 GPa. A shear thickness vibration's k² is up to 4.8%, with the normal along (x, y, z) = (0.17, 0.35, 0.92). Its motion is along (x, y, z) = (−0.46, 0.87, −0.19), with an e of 0.46 C/m² in size and a stiffness at zero field of 41.6 GPa. The static permittivity along that normal is 11.2.", "In a film that its substrate holds in the plane, the transverse coefficient e₃₁,f, which is the charge on its faces for a stretch in the plane, is up to 0.48 C/m² in size, with the film's normal along (x, y, z) = (0.10, 0.10, 0.99). With that normal, e₃₁,f is −0.48 C/m² for a stretch along (x, y, z) = (0.65, 0.75, −0.14), against +0.04 for one across that. Of the −0.48, +0.01 comes from the electrons with the atoms held, and −0.49 from the atoms' shifts. The harvesting figure e₃₁,f²/ε is up to 2.2 GPa, with the normal along (x, y, z) = (−0.08, 0.74, 0.67), where e₃₁,f is 0.45 C/m² in size and the film's relative permittivity is 10.6.", "In size, the largest longitudinal d is 8.3 pC/N, along (x, y, z) = (0.47, −0.20, 0.86). The largest voltage coefficient g of a plate with electrodes on its faces, which is d over the free crystal's permittivity, both along its normal, is 77.7 mV m/N, along (x, y, z) = (0.45, −0.26, 0.85). The largest shear coefficient of any cut is 11.3 pC/N in size, with the field along (x, y, z) = (0.20, 0.34, 0.92), and the shear in a plane that contains the field. The hydrostatic coefficient, which is the polarisation that an equal pressure on all sides gives, is 3.7 pC/N in size.", "A comparison in PBEsol, with a U of 4.38 eV on Mo and 2.4 eV on V, on the crystal relaxed again, gave no result. In PBEsol+U the least direct gap is only 0.28 eV, under our limit of 0.3 eV, below which the response to a field may not be converged. That relaxation, and any run in PBEsol with phonons or Berry phases, count in this record's times, but not in its values.", "The remaining notes are on the crystal's structure and ground state.", "The magnetic order is undecided, since the lowest states are too close to rank with confidence.", "The gap depends on the order: in r²SCAN+U and on the same k-points, another state, with opposed spins and no net moment, has a gap that is 0.16 eV wider."]}, "run_times": {"this_property": ["r²SCAN+U finite-difference Γ-point phonons with their ground state (19 atoms, 168 k-points, spin-polarised): 52 min on 16 vCPUs (AMD EPYC).", "r²SCAN+U single point with Berry-phase polarisation, 128 runs (19 atoms, spin-polarised): from 46 s (224 k-points) to 2.7 min (405 k-points) on 16 vCPUs, summing to 2.5 h.", "HSE06 single point (19 atoms, 40 k-points, spin-polarised): 19 min on 16 vCPUs (AMD EPYC).", "HSE06 DFPT permittivity and Born charges with their ground state (19 atoms, 40 k-points, further k-points of its own for the field's response, spin-polarised): 12 min on 32 vCPUs (AMD EPYC).", "PBEsol+U single point, 10 runs (19 atoms, spin-polarised): from 9 s (24 k-points, light settings) to 3.3 min (168 k-points) on 4 vCPUs, summing to 7.5 min.", "PBEsol+U search for the lowest filling of the orbitals, 2 runs (19 atoms, 12 k-points, spin-polarised, light settings): 14 s to 2.7 min each on 4 vCPUs (Intel Xeon).", "PBEsol+U relaxation (19 atoms, 90 k-points, spin-polarised, 7 steps): 29 s on 16 vCPUs (AMD EPYC).", "PBEsol+U single point with band energies, 3 runs (19 atoms, 168 k-points, spin-polarised): from 1.7 min (bands at 46 k-points) to 8.6 min (bands at 299 k-points) on 4 vCPUs (Intel Xeon), summing to 12 min.", "Together these used 68 vCPU-hours."]}}